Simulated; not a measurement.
{"material": "Pnma Ir₂Si(010) on Pnma Pd₃B(001)", "family": "joints between two conductors", "design": {"substrate": "Pd3B", "film": "Ir2Si", "fit": 1}, "method": "One abrupt interface between two stoichiometric slabs in vacuum, at 0 K, with the film strained to the substrate. Indices are on the axes of each space group's standard setting. Each crystal was relaxed beforehand in r²SCAN+rVV10 in VASP. The learned potential PET-MAD ranked its faces and endings, and with D3 chose the arrangement, and but for magnetic metals and some other magnets set the film's thinning and inner displacements and each slab's far face, which DFT holds as they are. r²SCAN+rVV10 in our DFT code (PAW, 480 eV, dipole correction) relaxed up to 6 Å on each side of the interface, and the same atoms of each slab alone, for up to three pairs of endings. The values are those of the pair with the highest work of separation less the cost of its two cuts, which is the potential's less what the bare slabs gain in DFT.", "check_against_measurements": {"summary": "The works were compared with published values for 30 pairs. The 6 pairs of solid elements, whose values rest on estimated surface energies, were 0.27 J/m² off (root mean square), but the 24 of a metal on a carbide, nitride or boride, mostly measured as liquid drops and then raised by 28% (the median by which the solid metals' calculated surface energies exceed their liquids' measured surface tensions), were 1.3 J/m² too high on average, and their differences hardly beat predicting none (1.15 against 1.26 J/m²). The work functions of 41 faces, nearly all of elements, were 0.31 eV off, and 0.11 eV too low on average. Works between other compounds, and the distance, are unchecked. About a fifth of the library was added after this comparison: most of its magnets, ordered alloys and semimetals, every crystal of over 24 atoms, and those with Pr, Nd or a noble gas.", "properties": {"work of separation": {"bar": "missed, with an error in a change of 1.18 J/m², against a bar of 0.45 and 1.44 for predicting no change", "least_change_taken_as_resolved": "1.45 J/m²"}, "contact potential": {"bar": "missed, with an error in a change of 0.41 eV, against a bar of 0.30 and 0.82 for predicting no change", "least_change_taken_as_resolved": "0.45 eV"}}}, "warnings": ["Nothing tests how far the two crystals would react in time, or whether this interface could be grown. Other faces, endings or oxygen contents can give very different values."], "caution": "Some of these results are doubtful; see the notes after them.", "substrate": {"formula": "Pd3B", "space_group": "Pnma", "lattice_lengths_A": [5.474, 7.608, 4.852], "face": "(001)", "cells_in_the_ending": 1, "outer_planes_before_relaxing": "B, Pd₃ at 0.5 Å, Pd₃ at 1.3 Å, B at 1.8 Å", "on_the_relaxed_bare_face": "each element's outermost atom lies at a depth of 0.0 Å for Pd and 0.0 Å for B", "bare_work_function_eV": 5.0}, "film": {"formula": "Ir2Si", "space_group": "Pnma", "lattice_lengths_A": [5.265, 3.976, 7.646], "face": "(010)", "cells_in_the_ending": 1, "outer_planes_before_relaxing": "Ir₄Si₂, Ir₄Si₂ at 2.0 Å", "on_the_relaxed_bare_face": "each element's outermost atom lies at a depth of 0.0 Å for Si and 0.1 Å for Ir", "note": "The lattice lengths are the unstrained crystal's, and the bare levels the strained film's.", "bare_work_function_eV": 5.23}, "fit": "1 cell of Ir₂Si(010) on 1 of Pd₃B(001), with [100] along [100], in 41.6 Å² and 76 atoms; the film is strained by +4.0% and −0.5% in the plane and −1.6% along its normal", "values": {"work_of_separation_J_per_m2": 3.75, "shortest_distance_across_A": 2.04, "contact_potential_eV": 0.23}, "standard_errors": {}, "definitions": {"work_of_separation_J_per_m2": "The energy to part the interface into two relaxed slabs, with the film still strained.", "shortest_distance_across_A": "The shortest distance between an atom of the substrate and one of the film.", "contact_potential_eV": "The film's work function less the substrate's, on the bare faces that join."}, "search": ["the learned potential PET-MAD, with D3's dispersion, relaxed 32 placings, and has a work of separation of 4.00 J/m² for this one", "Pd₃B ends, before relaxing and in one cell of its face, in B, Pd₃ at 0.5 Å, Pd₃ at 1.3 Å, B at 1.8 Å", "Ir₂Si ends, before relaxing and in one cell of its face, in Ir₄Si₂, Ir₄Si₂ at 2.0 Å"], "other_endings": [], "bonding": "shortest distance across 2.04 Å (Ir–B, the film's atom first); contacts within 1.17 times their covalent radii and 0.7 Å of both atoms' shortest: Ir–B 7.2 per nm² at 2.04–2.17 Å, Si–Pd 12.0 per nm² at 2.43–2.80 Å, Ir–Pd 12.0 per nm² at 2.64–3.27 Å", "structure": {"cell_A": [[5.474, 0.0, 0.0], [0.0, 7.608, 0.0], [0.0, 0.0, 35.84]], "symbols": "B Pd Pd Pd Pd Pd Pd B B Pd Pd Pd Pd Pd Pd B B Pd Pd Pd Pd Pd Pd B B Pd Pd Pd Pd Pd Pd B B Pd Pd Pd Pd Pd Pd B Ir Ir Ir Ir Si Si Ir Ir Ir Ir Si Si Ir Ir Ir Ir Si Si Ir Ir Ir Ir Si Si Ir Ir Ir Ir Si Si Ir Ir Ir Ir Si Si", "substrate_atoms": 40, "positions_from_the_learned_potential_A": [[0.41, 5.71, 6.91], [2.97, 1.9, 6.83], [4.43, 7.11, 6.84], [4.43, 4.3, 6.83], [1.75, 7.1, 7.46], [1.75, 4.31, 7.47], [0.22, 1.9, 7.63], [3.28, 5.71, 8.03], [2.07, 1.9, 8.65], [5.23, 5.7, 9.14], [3.69, 0.55, 9.25], [3.69, 3.25, 9.25], [0.97, 0.54, 9.96], [0.97, 3.27, 9.96], [2.51, 5.7, 10.03], [4.87, 1.9, 10.49], [0.6, 5.71, 11.12], [2.94, 1.9, 11.57], [4.49, 7.07, 11.65], [4.49, 4.35, 11.65], [1.77, 7.06, 12.35], [1.76, 4.33, 12.38], [0.2, 1.91, 12.45], [3.34, 5.68, 12.87], [2.12, 2.1, 13.52], [5.26, 5.76, 13.95], [3.75, 0.66, 14.01], [3.6, 3.38, 14.29], [1.12, 0.66, 14.76], [0.8, 3.34, 14.79], [2.56, 5.85, 14.84], [4.81, 1.87, 15.32], [0.68, 5.55, 15.87], [3.13, 1.92, 16.66], [4.69, 7.09, 16.3], [4.59, 4.44, 16.98], [1.93, 7.03, 17.26], [1.87, 4.3, 17.0], [0.33, 1.83, 17.21], [3.88, 6.44, 18.01], [5.47, 1.49, 28.88], [2.73, 2.3, 28.88], [4.74, 4.35, 28.92], [2.01, 7.06, 28.92], [4.46, 6.88, 29.01], [1.72, 4.52, 29.01], [0.24, 6.04, 27.01], [2.98, 5.37, 27.01], [1.03, 3.31, 26.97], [3.76, 0.48, 26.98], [1.32, 0.78, 27.05], [4.05, 3.01, 27.05], [5.46, 1.53, 25.07], [2.72, 2.26, 25.07], [4.69, 4.32, 25.06], [1.95, 7.08, 25.06], [4.43, 6.8, 25.06], [1.7, 4.6, 25.06], [0.27, 6.07, 23.09], [2.99, 5.36, 23.12], [1.02, 3.25, 23.13], [3.76, 0.52, 23.1], [1.3, 0.79, 23.09], [4.03, 2.99, 23.12], [5.47, 1.54, 21.15], [2.74, 2.28, 21.16], [4.7, 4.33, 21.22], [1.99, 7.09, 21.14], [4.43, 6.85, 21.11], [1.62, 4.63, 21.23], [0.15, 6.05, 19.2], [2.99, 5.1, 19.28], [0.95, 3.3, 19.31], [3.75, 0.64, 19.16], [1.29, 0.76, 19.18], [4.05, 3.0, 19.0]], "relaxed_positions_A": [[0.41, 5.71, 6.91], [2.97, 1.9, 6.83], [4.43, 7.11, 6.84], [4.43, 4.3, 6.83], [1.75, 7.1, 7.46], [1.75, 4.31, 7.47], [0.22, 1.9, 7.63], [3.28, 5.71, 8.03], [2.07, 1.9, 8.65], [5.23, 5.7, 9.14], [3.69, 0.55, 9.25], [3.69, 3.25, 9.25], [0.97, 0.54, 9.96], [0.97, 3.27, 9.96], [2.51, 5.7, 10.03], [4.87, 1.9, 10.49], [0.6, 5.71, 11.12], [2.94, 1.9, 11.57], [4.49, 7.07, 11.65], [4.49, 4.35, 11.65], [1.76, 7.06, 12.35], [1.76, 4.33, 12.39], [0.2, 1.92, 12.45], [3.35, 5.68, 12.87], [2.11, 2.09, 13.52], [5.28, 5.75, 13.96], [3.73, 0.65, 14.0], [3.65, 3.37, 14.23], [1.1, 0.63, 14.75], [0.85, 3.32, 14.82], [2.57, 5.82, 14.84], [4.8, 1.85, 15.32], [0.68, 5.65, 15.91], [3.08, 1.95, 16.61], [4.64, 7.13, 16.3], [4.57, 4.47, 16.94], [1.89, 7.08, 17.26], [1.83, 4.35, 17.04], [0.26, 1.85, 17.24], [3.84, 6.4, 18.01], [5.49, 1.5, 28.91], [2.76, 2.31, 28.91], [4.77, 4.35, 28.95], [2.03, 7.06, 28.95], [4.48, 6.89, 29.04], [1.75, 4.52, 29.04], [0.27, 6.04, 27.04], [3.01, 5.37, 27.04], [1.05, 3.32, 27.01], [3.79, 0.49, 27.01], [1.34, 0.78, 27.08], [4.08, 3.02, 27.08], [5.48, 1.54, 25.1], [2.75, 2.27, 25.1], [4.71, 4.33, 25.1], [1.98, 7.08, 25.1], [4.46, 6.81, 25.09], [1.72, 4.61, 25.09], [0.29, 6.1, 23.13], [3.02, 5.34, 23.15], [1.04, 3.24, 23.16], [3.78, 0.55, 23.13], [1.35, 0.8, 23.11], [4.06, 3.0, 23.14], [5.48, 1.52, 21.17], [2.76, 2.31, 21.16], [4.74, 4.37, 21.25], [1.99, 7.07, 21.14], [4.42, 6.84, 21.14], [1.64, 4.65, 21.26], [0.14, 6.06, 19.19], [3.01, 5.05, 19.29], [0.97, 3.29, 19.34], [3.77, 0.62, 19.18], [1.33, 0.8, 19.21], [4.1, 2.97, 19.01]], "largest_force_eV_per_A": 0.069}, "notes_on_the_results": {"warnings": ["The crystals have begun to react or mix, and the values include that. These atoms have lost at least half of their shortest bonds to their own crystal, and are bonded to the other: 1 Pd of Pd₃B (from B to Ir)."]}, "run_times": ["structure search with the learned potential PET-MAD and D3 (76 atoms): 265 s on 16 vCPUs (AMD EPYC).", "r²SCAN+rVV10 relaxation of a slab in our DFT code, 3 runs (36 to 76 atoms): 48 to 272 s each on 16 vCPUs (AMD EPYC, Intel Xeon).", "r²SCAN+rVV10 single point of a slab in our DFT code, 3 runs (36 to 76 atoms): 32 to 190 s each on 16 vCPUs (AMD EPYC, Intel Xeon)."]}